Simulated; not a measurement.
{"formula": "HgBi2", "space_group": "C2/c", "property": "electric field gradients and quadrupole couplings", "method": {"name": "r²SCAN+rVV10", "program": "dft", "known_error": "In our tests on 74 crystals, 83 quadrupole couplings of various elements lay typically 10% from the measured ones, and within 25% four times in five, though small ones can be far off."}, "notes": ["Spin–orbit coupling is left out, which can move the gradients at and beside Hg and Bi. In our tests it moved some heavy elements' by next to nothing, and Bi's in Bi₂Se₃ by over half."], "caution": "Some of these results are doubtful; see the notes after them.", "structure": {"cell": {"a": 18.816, "b": 3.27, "c": 6.267, "beta": 103.73}, "sites": [["Hg", "4c", 0.25, 0.25, 0], ["Bi", "8f", 0.0894, 0.1077, 0.7986]], "relaxed_in": "r²SCAN+rVV10", "starting_structure": "a calculated one from the Alexandria database"}, "values": {"sites": null}, "ground_state": {"method": "r²SCAN+rVV10", "program": "dft", "energy_above_hull_meV_per_atom": 63, "magnetic_order": "none"}, "notes_on_the_results": {"notes": ["The gradients are for atoms at rest. Vzz is the tensor's principal value of largest size, in 10²¹ V/m², and η its asymmetry. C_Q is the size of eQVzz/h, for ²⁰⁹Bi, which has spin 9/2 and Q = −422 mb (arXiv:2503.19488). None is given as a value, since a gradient at Bi didn't settle.", "The gradient at Bi didn't settle, since its Vzz of about −4.01 changes by 2.26 on a coarser mesh of k-points.", "Vzz at other sites: Hg −32.3.", "At another element's site that isn't called unsure, a coarser mesh of k-points may change the gradient by up to a quarter, or by 0.04 × 10²¹ V/m² where it is small.", "The remaining notes are on the crystal's structure and ground state.", "The crystal's relaxation began in space group P-1 with 6 atoms in the primitive cell, and ended within 0.03 Å of the higher symmetry of space group C2/c."]}, "run_times": {"this_property": ["r²SCAN+rVV10 single point with electric field gradients, 2 runs (6 atoms, 800 eV cutoff): 74 s (1,080 k-points) and 2.2 min (2,288 k-points) on 16 vCPUs (AMD EPYC)."]}}